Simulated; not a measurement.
{"formula": "Ca2NiPt4Si3", "space_group": "P-4m2", "property": "magnetic moments under pressure", "method": {"name": "r²SCAN, from cells of slightly less and more volume with the shape and atoms relaxed, at 0 K", "program": "dft", "known_error": "In our tests of r²SCAN on three strongly magnetic metals, the net moment's fall with pressure was within 12% of the measured one in two of them, but three times too small in YFe₂, and in 29 crystals whose d ln m/d ln V was 1 or more, another meta-GGA found no magnetic order in half, and typically differed by a factor of two in the rest."}, "notes": ["The values leave out spin–orbit coupling."], "caution": "Some of these results are doubtful; see the notes after them.", "structure": {"cell": {"a": 4.139, "c": 10.023}, "sites": [["Ca", "2g", 0, 0.5, 0.2409], ["Ni", "1a", 0, 0, 0], ["Pt", "1c", 0.5, 0.5, 0.5], ["Pt", "1d", 0, 0, 0.5], ["Pt", "2g", 0, 0.5, 0.8658], ["Si", "1b", 0.5, 0.5, 0], ["Si", "2g", 0, 0.5, 0.6326]], "relaxed_in": "r²SCAN", "starting_structure": "a calculated one from the Alexandria database"}, "values": {"log_moment_slope_with_log_volume": null, "hydrostatic_bulk_modulus_GPa": 126}, "ground_state": {"method": "r²SCAN", "program": "dft", "energy_above_hull_meV_per_atom": 76, "magnetic_order": "ferromagnetic", "kind_of_order_is_decided_in_this_method": false}, "notes_on_the_results": {"notes": ["With 2% less and more volume (steps of 0.02 in ln V), and the shape and atoms relaxed, in the same magnetic order, the pressure changes by +2.59 and −2.46 GPa, which is a bulk modulus of 126 GPa. Each 1% of volume changes a by 0.62% and c by −0.25%.", "The moments are lost when squeezed, so no slope is given. From the squeezed cell to the stretched one, the integral of the spin density's size is 0.022, 0.058 and 0.083 μB per atom.", "In this method a strain lowers the structure's energy, so it is mechanically unstable, and these results are for it with its symmetry kept.", "The remaining notes are on the crystal's structure and ground state.", "The magnetic order is undecided, since the lowest states are too close to rank with confidence. DFT often gives a metal weak moments that the real one lacks, so this one's may not be real."]}, "run_times": {"this_property": ["r²SCAN relaxation in a fixed cell, 9 runs (10 atoms, 576 k-points, spin-polarised): from 26 s (2 steps) to 1.8 min (4 steps) on 16 vCPUs, summing to 8.9 min."]}}